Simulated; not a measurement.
{"formula": "LaTi2Ir2", "space_group": "I4/mmm", "property": "Bader charges", "method": {"name": "r²SCAN, with Bader's analysis of the density", "program": "our DFT code", "known_error": "In our tests on over 100 crystals, our DFT code's and VASP's mean charges of an element differed by 0.01 e in the median, and by about 0.3 e at most, in perchlorates, where our DFT code's match a calculation with all the electrons."}, "notes": ["A Bader charge is not an oxidation state: in a salt it's usually smaller, and in an alloy it also counts how the atoms share the space.", "Our own script averages the atoms' charges, and gives any maximum of the density on a bond between two like atoms of a non-metal or metalloid to those atoms.", "Electrons between the atoms, as in an electride, count as an atom's unless the density has a maximum there.", "The values leave out spin–orbit coupling."], "values": {"mean_charges_e": {"La": 1.49, "Ti": 1.34, "Ir": -2.09}, "mean_basin_volumes_Å3": {"La": 21.8, "Ti": 10.8, "Ir": 28.4}}, "structure": {"cell": {"a": 4.302, "c": 10.825}, "sites": [["La", "2a", 0, 0, 0], ["Ti", "4d", 0, 0.5, 0.25], ["Ir", "4e", 0, 0, 0.376]], "relaxed_in": "r²SCAN", "starting_structure": "a calculated one from the Open Quantum Materials Database"}, "ground_state": {"method": "r²SCAN", "program": "our DFT code", "energy_above_hull_meV_per_atom": 0, "magnetic_order": "none"}, "run_times": {"this_property": ["Our DFT code, r²SCAN single point with Bader charges (5 atoms, 864 k-points): 13 s on 4 vCPUs (AMD EPYC)."]}}